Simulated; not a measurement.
{"formula": "Sc2Si2O7", "space_group": "Fd-3m", "property": "core-level binding energy in X-ray photoemission", "of": {"line": "O 1s"}, "method": {"name": "HSE06 without the valence electrons' spin–orbit coupling, with a core electron taken out of one atom in a supercell of 88 atoms, and the valence electrons relaxed (ΔSCF)", "program": "dft", "known_error": "In our tests without moments, this calculation in HSE06 missed 25 measured lines of B to Ti by 0.45 eV on average, mostly on the low side."}, "notes": ["The hole leaves the supercell charged. The DFT code adds 0.54 eV for its periodic images, with the electrons' permittivity of 4.1 that it gives in r²SCAN.", "Counted from the valence band's top, an energy tells as much of that top as of the atom's charge, and a spectrum that is counted from the Fermi level would lie higher.", "The sites of O are numbered as the structure lists them, and a value without a site is the mean over its atoms.", "The energies are the calculation's own, with no measured line to set their scale. In the supercell, the DFT code's search for a lower state of the electrons was off. Satellites, vibrations and surfaces are left out.", "The remaining notes are on the crystal's structure and ground state.", "The measured crystal that matches it was made under high pressure, and may be only metastable at normal pressure.", "A real form can lie above another if it is made at high pressure or temperature. DFT can also misrank two forms, as r²SCAN puts rutile above anatase, and hcp Co above bcc.", "The gap in r²SCAN is typically 20 to 30% too narrow, by our tests."], "caution": "The crystal's structure or ground state is in some doubt; see the notes after the results.", "values": {"binding_energy_from_the_valence_band_top_eV": 527.36, "binding_energy_from_the_valence_band_top_by_site_eV": {"O1": 527.66, "O2": 527.3}, "counted_from": "the valence band's top"}, "structure": {"origin_choice": 2, "cell": {"a": 9.286}, "sites": [["Sc", "16c", 0, 0, 0], ["Si", "16d", 0.5, 0.5, 0.5], ["O", "8a", 0.125, 0.125, 0.125], ["O", "48f", 0.4261, 0.125, 0.125]], "relaxed_in": "r²SCAN", "starting_structure": "a measured one from the Crystallography Open Database"}, "ground_state": {"method": "r²SCAN", "program": "dft", "energy_above_hull_meV_per_atom": 68, "magnetic_order": "none"}, "notes_on_the_results": {"notes": ["The same calculation in plain r²SCAN gives a mean of 528.79 eV. Part of that difference is the core's own, and alike in all of the element's crystals.", "The energies include +0.05 eV, by which a finer search of the k-points moves their zero in the ground state's own functional.", "The remaining notes are on the crystal's structure and ground state.", "The crystal lies 68 meV per atom above another structure of this formula, a measured one (COD 1528085) in space group C2/m."]}, "run_times": {"this_property": ["HSE06 single point (22 atoms, 16 k-points): 14 s on 16 vCPUs (AMD EPYC).", "r²SCAN DFPT permittivity and Born charges with their ground state (22 atoms, 4×4×4 k-mesh, further k-points of its own for the field's response): 10 s on 16 vCPUs (AMD EPYC).", "pydefect, image-charge correction: 2 s on 4 vCPUs (Intel Xeon).", "HSE06 ΔSCF core-level binding energy from a ground state and a spin-polarised core-hole run, 2 runs (88 atoms, 4 k-points): 7.0 to 16 min each on 16 vCPUs (AMD EPYC).", "r²SCAN single point (22 atoms, 16 k-points): 5 s on 4 vCPUs (AMD EPYC).", "r²SCAN ΔSCF core-level binding energy from a ground state and a spin-polarised core-hole run, 2 runs (88 atoms, 4 k-points): 30 to 37 s each on 16 vCPUs (AMD EPYC).", "Together these used 6.6 vCPU-hours."]}}